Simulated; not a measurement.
{"material": "amorphous AlN", "defect": "Zr in place of Al", "method": "These results are calculated by density functional theory, in the hybrid HSE06 unless a key names another functional. The film is modelled by 6 periodic cells, with no surface, which were chosen from 12 for a low energy and a wide gap. First the learned potential PET-MAD-S 1.6 quenched them from the melt at about 100 K/ps, with springs to keep hot anions from pairing. r²SCAN then aged each by keeping whichever of over 100 local disturbances lowered it, and r²SCAN+rVV10 relaxed it to zero stress. Plain r²SCAN then relaxed its atoms once more. Each site is a random Al atom of a cell. The film only relaxes about the defect, and isn't melted or annealed with it, so an impurity that was there during growth may be bonded otherwise. Our plane-wave PAW DFT code relaxed each charge at fixed volume and spin, first in r²SCAN (500 eV) from distorted starts and from the neighbouring charges' structures, and then in HSE06 (450 eV) from the best of those, at the k-point (¼, ¼, ¼), with Γ too for the band edges. Spin–orbit coupling and zero-point motion are left out. Charged cells have Kumagai and Oba's correction, and vertical levels that of Gake et al., both in our own code, with the film's dielectric constants from perturbation theory in r²SCAN, at Γ in one to three of its cells. A carrier that is trapped away from the defect gets a point charge of its own, even in a neutral cell. With a distant carrier the correction is rough, and can be off by more than the error stated below.", "known_error": "In our tests, mostly on vacancies, H and main-group guests in oxides and nitrides, a site's thermodynamic level in HSE06 moved by 0.05 eV in VASP at the same structures (root mean square), by 0.2 in a cell four times as large, and by 0.2 with 60% more starts, which moved a mean of six sites by 0.1. Most hardly moved, and a few by 1 eV or more. Those starts moved HSE06's vertical levels by 0.4 eV, and formation energies in both HSE06 and r²SCAN by 0.2, apart from two sites in Si₃N₄. Where we compared them, HSE06's gaps of such cells lay from about 1.5 eV under measured ones (SiO₂ and AlN) to about 1 over (Nb₂O₅), so whether a level near an edge is in a real film's gap isn't settled.", "check_against_measurements": "We found no measured level of an identified defect in an amorphous nitride. In HSE06, eleven vertical levels in amorphous oxides were 0.9 eV from measured absorption, photoemission and detrapping energies (root mean square), which misses our bar of 0.6, though an absorption also has the attraction that these leave out. The error in a change was 1.2 eV, against 2.1 for predicting none. HSE06's thermodynamic levels in two silicate glasses failed against redox potentials in melts: under 80% of pairs were in order, and changes were worse than predicting none. A melt compensates each charge and these cells don't, and the errors follow the defect's charge, by about 1 eV for each unit.", "definitions": "A level is the Fermi level at which two relaxed charges are equal in energy, whatever barrier lies between them. A vertical level keeps the atoms of its first charge, and has no attraction between electron and hole. Each method's edges are its own highest filled and lowest empty levels of the same cell with nothing added. They can be tail states, and they and the film's own traps can lie on the miscoordinated atoms that a fast quench leaves. U is the level at which a charge gains an electron less that at which it loses one. It is given only at sites where every carrier is on or beside the defect, and the spin on the Zr changes in both steps with no bond between anions made or broken, so its mean needn't be the difference of the mean levels. A carrier counts as spread if under about half of it lies in a sphere of 15 atoms' volume. So small a cell can't hold a shallow, hydrogen-like state. A state with no unpaired electron is spin-restricted. Each method has its own state of each charge, which is the lowest that it found, except that one with a spread carrier has to be 0.7 eV lower to count, and one with a carrier trapped elsewhere 0.5 eV. Charges that weren't tried can be lower, as the film itself can trap further carriers. A bond is any contact within 0.45 Å of the covalent radii's sum that no third atom bridges at over 80°. But two cations, or two anions, that have two N or O neighbours in common count as bonded only if they share a filled orbital near the gap. Formation energies have the Fermi level at the method's own valence edge, and exchange atoms with ω-Zr and fcc Al. They leave out what the glass itself gained, where undoing the defect shows a gain. If the Zr held all the change, its formal valence would be the charge plus 3. An atom's spin or share is that in its Voronoi cell. Where a state lists contacts between the film's cations, two that have an N or O neighbour in common appear only if they share a filled orbital near the gap. A real bond can be missing from that list.", "charges_tried": ["+1", "0", "−1"], "site": "2 of 6", "place_angstrom": [3.67, 3.27, 0.72], "bonds_of_the_Al_that_was_there_in_r2scan": "N at 1.87, N at 1.89, N at 1.90, N at 1.96 Å", "the_host_cells_atoms_by_number_of_bonds_in_r2scan": {"Al": {"4": 53, "5": 1}, "N": {"3": 3, "4": 47, "5": 4}}, "structure_before_relaxing_made_from_the_r2scan_host": {"lattice_angstrom": [[10.742, 0.172, 0.075], [0.171, 10.471, 0.019], [0.075, 0.019, 10.5]], "positions_angstrom": {"Al1": [9.69, 9.72, 7.01], "Al2": [7.96, 9.55, 8.85], "Al3": [1.44, 8.72, 1.85], "Al4": [10.16, 3.33, 4.6], "Al5": [1.28, 1.57, 2.38], "Al6": [2.78, 4.2, 3.59], "Al7": [6.83, 9.28, 5.99], "Al8": [10.4, 0.65, 5.07], "Al9": [3.72, 4.51, 6.25], "Al10": [6.94, 7.58, 0.32], "Al11": [4.84, 2.05, 5.24], "Al12": [8.0, 5.12, 9.97], "Al13": [9.15, 7.67, 5.15], "Al14": [3.3, 7.26, 6.69], "Al15": [6.4, 3.87, 7.47], "Al16": [8.23, 5.8, 2.76], "Al17": [6.17, 9.57, 2.76], "Al18": [10.28, 2.61, 10.4], "Al19": [5.05, 0.64, 0.09], "Al20": [1.23, 2.84, 7.43], "Al21": [0.98, 8.17, 5.29], "Al22": [10.29, 7.04, 7.98], "Al23": [7.89, 0.33, 0.85], "Al24": [9.66, 4.16, 7.92], "Al25": [7.35, 6.65, 7.87], "Al26": [6.03, 6.6, 5.17], "Al27": [0.75, 3.98, 2.06], "Al28": [9.0, 8.18, 1.91], "Al29": [2.38, 1.64, 5.2], "Al30": [8.74, 3.0, 1.98], "Al31": [2.7, 0.1, 10.37], "Al32": [10.61, 9.78, 9.91], "Al33": [7.98, 2.14, 9.49], "Al34": [5.94, 2.25, 2.35], "Al35": [1.61, 10.34, 7.5], "Al36": [5.25, 5.43, 2.08], "Al37": [10.5, 6.81, 0.25], "Al38": [5.08, 8.67, 8.66], "Al39": [6.81, 4.18, 4.36], "Al40": [0.39, 6.34, 3.15], "Al41": [6.09, 0.75, 7.74], "Al42": [3.8, 10.45, 2.84], "Al43": [4.26, 8.19, 0.99], "Al44": [1.86, 4.78, 9.13], "Al45": [0.87, 5.23, 5.67], "Al46": [8.82, 1.64, 6.78], "Al47": [7.56, 1.15, 4.05], "Al48": [3.49, 7.35, 3.75], "Al49": [4.03, 9.53, 5.79], "Al50": [2.53, 5.95, 1.22], "Al51": [3.65, 2.29, 8.17], "Al52": [4.74, 5.85, 9.6], "Al53": [2.29, 7.85, 9.4], "N54": [0.79, 4.61, 3.87], "N55": [3.53, 5.72, 2.81], "N56": [0.39, 3.41, 9.02], "N57": [9.34, 7.14, 3.39], "N58": [7.48, 7.48, 6.11], "N59": [5.32, 9.75, 7.14], "N60": [4.55, 7.74, 5.32], "N61": [1.57, 7.81, 3.53], "N62": [0.93, 6.51, 9.1], "N63": [2.83, 3.93, 7.79], "N64": [2.39, 3.09, 2.1], "N65": [3.68, 1.76, 9.99], "N66": [10.7, 3.88, 6.39], "N67": [8.13, 2.98, 7.82], "N68": [7.93, 10.48, 7.16], "N69": [1.64, 9.71, 9.27], "N70": [3.88, 7.24, 8.48], "N71": [10.51, 8.65, 0.97], "N72": [5.34, 3.69, 1.46], "N73": [2.52, 7.71, 0.72], "N74": [2.37, 1.4, 7.1], "N75": [3.26, 4.91, 10.36], "N76": [5.11, 0.66, 1.93], "N77": [10.51, 0.79, 7.04], "N78": [9.68, 8.77, 8.57], "N79": [5.3, 2.29, 7.2], "N80": [2.29, 8.91, 6.43], "N81": [6.5, 5.85, 3.45], "N82": [7.02, 9.94, 4.32], "N83": [5.84, 4.86, 5.97], "N84": [10.11, 9.33, 5.25], "N85": [6.37, 5.2, 8.84], "N86": [0.86, 1.57, 4.19], "N87": [4.47, 8.69, 2.73], "N88": [8.46, 3.47, 0.13], "N89": [6.22, 2.47, 4.19], "N90": [2.58, 5.88, 5.79], "N91": [8.96, 5.8, 8.41], "N92": [6.87, 8.1, 9.02], "N93": [9.37, 0.86, 10.11], "N94": [3.4, 3.2, 4.99], "N95": [10.62, 6.93, 6.13], "N96": [10.56, 2.64, 1.69], "N97": [3.75, 0.51, 4.64], "N98": [8.46, 6.46, 0.81], "N99": [8.97, 1.82, 4.99], "N100": [5.36, 6.72, 0.66], "N101": [0.66, 5.66, 1.41], "N102": [6.74, 0.72, 9.64], "N103": [7.73, 1.5, 2.19], "N104": [7.48, 9.09, 1.38], "N105": [2.2, 10.48, 1.74], "N106": [8.65, 4.13, 3.47], "N107": [4.48, 9.54, 10.19], "Zr108": [3.67, 3.27, 0.72]}}, "gap_in_hse06_ev": 3.49, "gap_in_r2scan_ev": 2.74, "levels": [{"charges": "+1/0", "above_valence_edge_in_hse06_ev": 3.14, "below_conduction_edge_in_hse06_ev": 0.35, "above_valence_edge_in_r2scan_ev": 2.48, "notes_on_hse06": ["Here a carrier lies mainly on the film's atoms beyond the defect's first neighbours at charge 0, in a trap that the film has anyway or that the defect made."]}, {"charges": "0/−1", "above_valence_edge_in_hse06_ev": 3.46, "below_conduction_edge_in_hse06_ev": 0.03, "above_valence_edge_in_r2scan_ev": 2.96, "notes_on_hse06": ["Here a carrier lies mainly on the film's atoms beyond the defect's first neighbours at charge 0 and −1, in a trap that the film has anyway or that the defect made."]}], "states_in_hse06": [{"charge": "+1", "unpaired_electrons": 0, "lowest_of_the_charges_tried_at_fermi_levels": "below 3.14 eV", "formation_energy_in_r2scan_ev": -1.79, "correction_included_in_hse06_ev": 0.38, "bonds_of_the_added_Zr": "N at 2.01, N at 2.03, N at 2.06, N at 2.12 Å", "unpaired_electrons_tried_in_either_method": [0], "starts": {"HSE06": 1, "r²SCAN": 8}, "largest_force_ev_per_angstrom": 0.02, "relaxed_positions_of_atoms_that_moved_over_0.15_angstrom": {"Al6": [2.73, 4.3, 3.71], "N65": [3.73, 1.61, 9.84], "N72": [5.49, 3.75, 1.53]}}, {"charge": "0", "unpaired_electrons": 1, "carriers": "some trapped elsewhere in the film", "lowest_of_the_charges_tried_at_fermi_levels": "above 3.14 eV and below 3.46 eV", "formation_energy_in_r2scan_ev": 0.69, "bonds_of_the_added_Zr": "N at 2.01, N at 2.02, N at 2.06, N at 2.12 Å", "shortest_new_or_shortened_unbridged_contacts_between_the_films_cations": ["Al2–Al23 at 2.64 Å"], "atoms_with_most_spin": [{"atom": "Al2", "spin": 0.3, "from_the_added_atom_angstrom": 6.3, "bonds": "N at 1.84, N at 1.91, N at 1.98, N at 2.28, Al at 2.65 Å"}, {"atom": "Al23", "spin": 0.17, "from_the_added_atom_angstrom": 5.2, "bonds": "N at 1.87, N at 1.94, N at 2.01, N at 2.13, Al at 2.65 Å"}], "other_minima": [{"uncorrected_energy_over_this_in_hse06_ev": 0.37, "unpaired_electrons": 1}], "unpaired_electrons_tried_in_either_method": [1], "starts": {"HSE06": 2, "r²SCAN": 11}, "largest_force_ev_per_angstrom": 0.041, "relaxed_positions_of_atoms_that_moved_over_0.15_angstrom": {"Al6": [2.73, 4.29, 3.71], "Al23": [7.93, 0.21, 0.74], "N65": [3.68, 1.62, 9.85], "N72": [5.49, 3.75, 1.53], "N93": [9.46, 0.97, 10.07], "N104": [7.38, 9.05, 1.51]}}, {"charge": "−1", "unpaired_electrons": 0, "carriers": "some trapped elsewhere in the film", "lowest_of_the_charges_tried_at_fermi_levels": "above 3.46 eV", "formation_energy_in_r2scan_ev": 3.65, "correction_included_in_hse06_ev": 0.16, "bonds_of_the_added_Zr": "N at 2.01, N at 2.02, N at 2.06, N at 2.12 Å", "shortest_new_or_shortened_unbridged_contacts_between_the_films_cations": ["Al2–Al23 at 2.53 Å"], "trapped_pairs": [{"what": "a pair of electrons", "mainly_on": [{"atom": "Al2", "share": 0.25, "from_the_added_atom_angstrom": 6.4, "bonds": "N at 1.85, N at 1.89, N at 2.04, Al at 2.53 Å"}, {"atom": "Al23", "share": 0.16, "from_the_added_atom_angstrom": 5.2, "bonds": "N at 1.96, N at 2.00, N at 2.11, N at 2.15, Al at 2.53 Å"}]}], "other_minima": [{"uncorrected_energy_over_this_in_hse06_ev": 0.37, "unpaired_electrons": 2}, {"uncorrected_energy_over_this_in_hse06_ev": 0.86, "unpaired_electrons": 2}], "unpaired_electrons_tried_in_either_method": [0, 2], "starts": {"HSE06": 5, "r²SCAN": 15}, "largest_force_ev_per_angstrom": 0.007, "relaxed_positions_of_atoms_that_moved_over_0.15_angstrom": {"Al2": [8.12, 9.33, 8.97], "Al6": [2.74, 4.29, 3.71], "Al23": [7.89, 0.12, 0.63], "N65": [3.62, 1.62, 9.86], "N72": [5.49, 3.76, 1.53], "N76": [4.97, 0.79, 1.91], "N78": [9.82, 8.69, 8.45], "N82": [6.91, 10.02, 4.43], "N93": [9.51, 1.06, 10.03], "N102": [6.63, 1.0, 9.68], "N104": [7.32, 9.01, 1.61]}}]}